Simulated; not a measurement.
{"formula": "YMnSi", "space_group": "P4/nmm", "property": "shifts of the vibrations at Γ with pressure", "method": {"name": "harmonic modes at Γ, from force constants by displacements in r²SCAN, in cells with 2% less and more volume, with the shape and atoms relaxed, in the same magnetic order", "program": "The DFT code, with our own scripts for the modes and their slopes", "known_error": "In our only test on a metal, Sb, the slope was nearly twice the measured one, while in 14 insulators without moments, half of 62 measured slopes, all under 10 cm⁻¹ per GPa, were met within 0.4."}, "notes": ["A Grüneisen parameter is −d ln ν/d ln V, and a slope is that times the frequency over the bulk modulus, both at zero pressure and 0 K.", "In our tests, two codes' Grüneisen parameters differed by up to 0.15 for lines above 170 cm⁻¹, and mostly by up to 0.4 for those from 90 to 150, and none under 90 was compared. For a line near 90 cm⁻¹ that pressure softens fast, they were −5.9 and −4.4.", "In our tests on 20 non-magnetic metals in r²SCAN, 1.5 times the k-points along each axis changed the highest line's Grüneisen parameter by 3% or less in 18, and by 10 and 14% in the other two.", "The k-points can move a metal's low modes far: in our tests a denser mesh raised one by half in one metal, and made a large imaginary one real in another.", "The remaining notes are on the crystal's structure and ground state.", "r²SCAN can give a metal moments that are too large, or that the real one lacks, and can choose the wrong order.", "r²SCAN's large moments on Mn made several metals' volumes over 5% too large in our tests."], "caution": "Some of these results are doubtful; see the notes after them.", "values": {"highest_mode_slope_cm-1_per_GPa": 5.5, "highest_mode_gruneisen_parameter": 1.54, "least_gruneisen_parameter_of_modes_from_50_cm-1": 0.7, "modes": [{"frequency_cm-1": 126, "symmetry": "Eg", "allowed_in": "Raman", "gruneisen_parameter": 0.7, "slope_cm-1_per_GPa": 1.0, "kinetic_energy_and_motion": "Y 78%"}, {"frequency_cm-1": 148, "symmetry": "A1g", "allowed_in": "Raman", "gruneisen_parameter": 2.0, "slope_cm-1_per_GPa": 3.4, "kinetic_energy_and_motion": "Y 100%"}, {"frequency_cm-1": 159, "symmetry": "Eu", "allowed_in": "infrared", "gruneisen_parameter": 1.4, "slope_cm-1_per_GPa": 2.7, "kinetic_energy_and_motion": "Mn 55%, Y 43%"}, {"frequency_cm-1": 174, "symmetry": "Eg", "allowed_in": "Raman", "gruneisen_parameter": 1.31, "slope_cm-1_per_GPa": 2.7, "kinetic_energy_and_motion": "Mn 77%, Y 16%"}, {"frequency_cm-1": 184, "symmetry": "A2u", "allowed_in": "infrared", "gruneisen_parameter": 1.64, "slope_cm-1_per_GPa": 3.5, "kinetic_energy_and_motion": "Y 48%, Mn 33%, Si 18%"}, {"frequency_cm-1": 211, "symmetry": "B1g", "allowed_in": "Raman", "gruneisen_parameter": 1.53, "slope_cm-1_per_GPa": 3.8, "kinetic_energy_and_motion": "Mn 100%"}, {"frequency_cm-1": 267, "symmetry": "A1g", "allowed_in": "Raman", "gruneisen_parameter": 1.39, "slope_cm-1_per_GPa": 4.4, "kinetic_energy_and_motion": "Si 100%; stretches Mn–Si"}, {"frequency_cm-1": 302, "symmetry": "Eu", "allowed_in": "infrared", "gruneisen_parameter": 1.42, "slope_cm-1_per_GPa": 5.0, "kinetic_energy_and_motion": "Si 82%; stretches Mn–Si"}, {"frequency_cm-1": 305, "symmetry": "A2u", "allowed_in": "infrared", "gruneisen_parameter": 1.56, "slope_cm-1_per_GPa": 5.6, "kinetic_energy_and_motion": "Si 65%, Mn 35%; stretches Mn–Si"}, {"frequency_cm-1": 307, "symmetry": "Eg", "allowed_in": "Raman", "gruneisen_parameter": 1.54, "slope_cm-1_per_GPa": 5.5, "kinetic_energy_and_motion": "Si 78%, Mn 15%; stretches Mn–Si"}], "bulk_modulus_GPa": 85, "percent_change_of_axes_for_1_percent_of_volume": {"a": 0.34, "c": 0.31}}, "structure": {"origin_choice": 2, "cell": {"a": 4.025, "c": 7.154}, "sites": [["Y", "2c", 0.25, 0.25, 0.3459], ["Mn", "2a", 0.75, 0.25, 0], ["Si", "2c", 0.25, 0.25, 0.78]], "relaxed_in": "r²SCAN", "starting_structure": "a calculated one from the Materials Project"}, "ground_state": {"method": "r²SCAN", "program": "dft", "energy_above_hull_meV_per_atom": 0, "magnetic_order": "antiferromagnetic"}, "notes_on_the_results": {"notes": ["If it's really a metal, free electrons largely hide the infrared lines.", "A separate calculation of its harmonic spectrum, by frozen waves, found no imaginary mode at its own wavevectors."]}, "run_times": {"this_property": ["r²SCAN relaxation in a fixed cell, 5 runs (6 atoms, 720 k-points, spin-polarised): from 11 s (1 step) to 18 s (3 steps) on 16 vCPUs (AMD EPYC), summing to 74 s.", "r²SCAN finite-difference Γ-point phonons with their ground state, 3 runs (6 atoms, 720 k-points, spin-polarised): 2.4 to 3.5 min each on 16 vCPUs (AMD EPYC), summing to 9.2 min.", "Together these used 2.8 vCPU-hours."]}}